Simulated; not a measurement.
{"series": "Exchange of X in Ir(CO)2X with NH3, in the gas", "what_changes": "the ligand X", "about": "These values are gathered from the members' own records, and the series may have further members that aren't given here. A pair of members is compared in the methods that have both. The methods disagree on it if two put it in opposite orders, each by more than any stated margin, and it's otherwise too close to tell if one is within that margin. Signs are counted likewise. A percentage is null where the mean size is within the margin. Agreement between methods doesn't show that they're right.", "quantities": [{"quantity": "the reaction's enthalpy at 298 K, in kJ/mol", "methods_and_checks": ["Single points, in Gaussian bases, on PBE0-D3(BJ) structures, with shared vibrational and spin–orbit terms. CCSD(T) is in a triple-zeta basis, with MP2's correction to quadruple zeta. A member may never have been made. The check that follows covers only the members that are marked as within it. On 30 measured exchange enthalpies (nearly all the mean, per ligand, of replacing all of a centre's halides, methyls or hydrides with HF or water), ωB97M-V is off by a mean of 5 kJ/mol (11%), and passes the marks that were set beforehand."], "members": [{"member": "IrCp(CO)2 (X = Cp)", "ωB97M-V": 164.7, "PBE0-D3(BJ)": 153.7, "r²SCAN-D4": 139.1, "ωB97M(2)": 177.9, "CCSD(T)": 154.6}, {"member": "Ir(MeCp)(CO)2 (X = MeCp, methylcyclopentadienyl)", "ωB97M-V": 165.2, "PBE0-D3(BJ)": 153.6, "r²SCAN-D4": 139.1, "ωB97M(2)": 179.9, "CCSD(T)": 156.7}, {"member": "Ir(EtCp)(CO)2 (X = EtCp, ethylcyclopentadienyl)", "ωB97M-V": 167.1, "PBE0-D3(BJ)": 155.7, "r²SCAN-D4": 140.4, "ωB97M(2)": 182.0, "CCSD(T)": 158.7}, {"member": "Ir(C5Me5)(CO)2 (X = C5Me5, pentamethylcyclopentadienyl)", "ωB97M-V": 174.5, "PBE0-D3(BJ)": 164.3, "r²SCAN-D4": 149.4, "ωB97M(2)": 193.0, "CCSD(T)": 167.8}, {"member": "Ir(allyl)(CO)2 (X = allyl, allyl)", "ωB97M-V": 80.8, "PBE0-D3(BJ)": 74.9, "r²SCAN-D4": 65.7, "ωB97M(2)": 85.8, "CCSD(T)": 74.1}, {"member": "IrCl(CO)2 (X = Cl)", "ωB97M-V": 55.5, "PBE0-D3(BJ)": 53.6, "r²SCAN-D4": 52.3, "ωB97M(2)": 52.9, "CCSD(T)": 49.5}, {"member": "Ir(acac)(CO)2 (X = acac, acetylacetonato)", "ωB97M-V": 138.3, "PBE0-D3(BJ)": 125.1, "r²SCAN-D4": 129.1, "ωB97M(2)": 145.4, "CCSD(T)": 139.0}, {"member": "Ir(hfac)(CO)2 (X = hfac, hexafluoroacetylacetonato)", "ωB97M-V": 141.1, "PBE0-D3(BJ)": 128.1, "r²SCAN-D4": 132.4, "ωB97M(2)": 147.5, "CCSD(T)": 140.7}, {"member": "Ir(thd)(CO)2 (X = thd, 2,2,6,6-tetramethyl-3,5-heptanedionato)", "ωB97M-V": 137.6, "PBE0-D3(BJ)": 125.6, "r²SCAN-D4": 128.7, "ωB97M(2)": 146.6, "CCSD(T)": 140.3}, {"member": "Ir(Me-amd)(CO)2 (X = Me-amd, N,N'-dimethylacetamidinato)", "ωB97M-V": 119.8, "PBE0-D3(BJ)": 117.1, "r²SCAN-D4": 111.1, "ωB97M(2)": 131.2, "CCSD(T)": 126.0}, {"member": "Ir(iPr-amd)(CO)2 (X = iPr-amd, N,N'-diisopropylacetamidinato)", "ωB97M-V": 132.9, "PBE0-D3(BJ)": 128.3, "r²SCAN-D4": 122.6, "ωB97M(2)": 146.8, "CCSD(T)": 140.6}], "agreement": {"margin": 4.0, "all methods": {"on_each_member's_sign": {"agree": 11, "disagree": 0}, "on_each_pair's_order": {"agree": 46, "disagree": 0, "too_close_to_tell": 9}}, "PBE0-D3(BJ) against ωB97M-V": {"on_each_member's_sign": {"agree": 11, "disagree": 0}, "on_each_pair's_order": {"agree": 46, "disagree": 0, "too_close_to_tell": 9}, "mean_difference": -8.86, "mean_absolute_difference_as_percent_of_the_mean_size": 6.6, "mean_absolute_difference_in_changes_between_members_as_percent_of_their_mean_size": 11.6}, "r²SCAN-D4 against ωB97M-V": {"on_each_member's_sign": {"agree": 11, "disagree": 0}, "on_each_pair's_order": {"agree": 49, "disagree": 0, "too_close_to_tell": 6}, "mean_difference": -15.2, "mean_absolute_difference_as_percent_of_the_mean_size": 11.3, "mean_absolute_difference_in_changes_between_members_as_percent_of_their_mean_size": 24.1}, "ωB97M(2) against ωB97M-V": {"on_each_member's_sign": {"agree": 11, "disagree": 0}, "on_each_pair's_order": {"agree": 46, "disagree": 0, "too_close_to_tell": 9}, "mean_difference": 10.1, "mean_absolute_difference_as_percent_of_the_mean_size": 7.9, "mean_absolute_difference_in_changes_between_members_as_percent_of_their_mean_size": 16.4}, "CCSD(T) against ωB97M-V": {"on_each_member's_sign": {"agree": 11, "disagree": 0}, "on_each_pair's_order": {"agree": 46, "disagree": 0, "too_close_to_tell": 9}, "mean_difference": -2.68, "mean_absolute_difference_as_percent_of_the_mean_size": 4.3, "mean_absolute_difference_in_changes_between_members_as_percent_of_their_mean_size": 17.7}}}, {"quantity": "the saddle point's enthalpy over the separate reactants at 298 K, in kJ/mol", "methods_and_checks": ["Single points, in Gaussian bases, on PBE0-D3(BJ) structures, with shared vibrational and spin–orbit terms. CCSD(T) is in a triple-zeta basis, with MP2's correction to quadruple zeta. A member may never have been made. The check that follows covers only the members that are marked as within it. A check on 9 measured activation energies (of β-hydride elimination from alkyls of B, Al and Ga, and of the decay of SiH4, Si2H6 and GeH4) missed its marks, as only 5 gave a saddle in PBE0. With ωB97M-V added for such saddles, 9 of the same cases give one, and ωB97M-V is off by a mean of 10 kJ/mol (6.3%), and most on Si2H6, whose saddle lies under its products. Its changes between like molecules are 83% off, and too few are clear for a verdict. Any complex of the two reactants isn't calculated here. Where a Lewis acid meets a base such as NH3 or H2O, the barrier from their complex can be higher by 100 kJ/mol or more."], "members": [{"member": "IrCp(CO)2 (X = Cp)", "note": "In enthalpy the saddle lies below the separate products, so parting those takes more than this barrier.", "ωB97M-V": 130.0, "PBE0-D3(BJ)": 109.7, "r²SCAN-D4": 94.2, "ωB97M(2)": 129.8, "CCSD(T)": 119.5}, {"member": "Ir(MeCp)(CO)2 (X = MeCp, methylcyclopentadienyl)", "note": "In enthalpy the saddle lies below the separate products, so parting those takes more than this barrier.", "ωB97M-V": 126.3, "PBE0-D3(BJ)": 104.4, "r²SCAN-D4": 88.6, "ωB97M(2)": 126.9, "CCSD(T)": 117.1}, {"member": "Ir(EtCp)(CO)2 (X = EtCp, ethylcyclopentadienyl)", "note": "In enthalpy the saddle lies below the separate products, so parting those takes more than this barrier.", "ωB97M-V": 127.9, "PBE0-D3(BJ)": 106.4, "r²SCAN-D4": 89.9, "ωB97M(2)": 128.7, "CCSD(T)": 118.7}, {"member": "Ir(C5Me5)(CO)2 (X = C5Me5, pentamethylcyclopentadienyl)", "note": "In enthalpy the saddle lies below the separate products, so parting those takes more than this barrier.", "ωB97M-V": 148.1, "PBE0-D3(BJ)": 130.8, "r²SCAN-D4": 113.5, "ωB97M(2)": 149.3, "CCSD(T)": 137.5}, {"member": "Ir(allyl)(CO)2 (X = allyl, allyl)", "note": "In enthalpy the saddle lies below the separate products, so parting those takes more than this barrier.", "ωB97M-V": 68.9, "PBE0-D3(BJ)": 48.5, "r²SCAN-D4": 36.9, "ωB97M(2)": 65.2, "CCSD(T)": 63.7}, {"member": "IrCl(CO)2 (X = Cl)", "note": "In enthalpy the saddle lies below the separate products, so parting those takes more than this barrier. ", "ωB97M-V": 49.8, "PBE0-D3(BJ)": 43.9, "r²SCAN-D4": 41.6, "ωB97M(2)": 48.5, "CCSD(T)": 47.0}, {"member": "Ir(Me-amd)(CO)2 (X = Me-amd, N,N'-dimethylacetamidinato)", "note": "The saddle lies below the separate reactants, which first bind to each other. In enthalpy the saddle lies below the separate products, so parting those takes more than this barrier.", "ωB97M-V": -14.3, "PBE0-D3(BJ)": -23.1, "r²SCAN-D4": -27.8, "ωB97M(2)": -14.7, "CCSD(T)": -14.8}, {"member": "Ir(iPr-amd)(CO)2 (X = iPr-amd, N,N'-diisopropylacetamidinato)", "note": "In enthalpy the saddle lies below the separate products, so parting those takes more than this barrier.", "ωB97M-V": 9.9, "PBE0-D3(BJ)": 1.0, "r²SCAN-D4": -3.1, "ωB97M(2)": 10.6, "CCSD(T)": 10.2}], "agreement": {"margin": 4.0, "all methods": {"on_each_member's_sign": {"agree": 7, "disagree": 0, "too_close_to_tell": 1}, "on_each_pair's_order": {"agree": 24, "disagree": 1, "too_close_to_tell": 3}}, "PBE0-D3(BJ) against ωB97M-V": {"on_each_member's_sign": {"agree": 7, "disagree": 0, "too_close_to_tell": 1}, "on_each_pair's_order": {"agree": 25, "disagree": 0, "too_close_to_tell": 3}, "mean_difference": -15.6, "mean_absolute_difference_as_percent_of_the_mean_size": 18.5, "mean_absolute_difference_in_changes_between_members_as_percent_of_their_mean_size": 10.5}, "r²SCAN-D4 against ωB97M-V": {"on_each_member's_sign": {"agree": 7, "disagree": 0, "too_close_to_tell": 1}, "on_each_pair's_order": {"agree": 24, "disagree": 1, "too_close_to_tell": 3}, "mean_difference": -26.6, "mean_absolute_difference_as_percent_of_the_mean_size": 31.5, "mean_absolute_difference_in_changes_between_members_as_percent_of_their_mean_size": 19.8}, "ωB97M(2) against ωB97M-V": {"on_each_member's_sign": {"agree": 8, "disagree": 0}, "on_each_pair's_order": {"agree": 25, "disagree": 0, "too_close_to_tell": 3}, "mean_difference": -0.287, "mean_absolute_difference_as_percent_of_the_mean_size": 1.3, "mean_absolute_difference_in_changes_between_members_as_percent_of_their_mean_size": 2.4}, "CCSD(T) against ωB97M-V": {"on_each_member's_sign": {"agree": 8, "disagree": 0}, "on_each_pair's_order": {"agree": 25, "disagree": 0, "too_close_to_tell": 3}, "mean_difference": -5.96, "mean_absolute_difference_as_percent_of_the_mean_size": 7.2, "mean_absolute_difference_in_changes_between_members_as_percent_of_their_mean_size": 7.4}}}]}